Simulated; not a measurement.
{"material": "amorphous SiO₂/largely crystalline HfO₂ with an oxide layer of 50% La and 50% Nb, at 10.9×10¹⁴ cations/cm²", "family": "thinner and thicker dipole layers between amorphous silica and largely crystalline hafnia", "design": {"dopant": "La", "codopant": "Nb", "share": 50, "cations": 12}, "added_cations_1e14_per_cm2": {"La": 5.44, "Nb": 5.44}, "method": "Learned potentials made this structure. NEP89 quenched the two films, and PET-MAD relaxed them, and then, with every mass set to 25 u, melted the middle of the stack at 5000 K, held it at 3200 K for 4.5 ps, cooled it to 1400 K in 9 ps and then to 100 K, and relaxed it. r²SCAN at 500 eV (PAW, Γ point, dipole correction) then relaxed it for up to 12 steps, towards 0.12 eV/Å. Atoms tagged 0 stayed where the potentials put them, and those tagged 2 moved as one body. The undoped stacks' and crystalline oxides' values were calculated beforehand in the DFT code, with the same PAW files. A threshold shift is the vacuum step of a blank, which is the same stack with a layer of HfO₂, less this stack's. The blank's layer has as many cations as this one. What HSE06 adds to the blank is taken from a blank with eight. No cell was tested for whether bonds still join the silica to the hafnia.", "check_against_measurements": "At this dose the method failed its check. With La, Al and Y, mean shifts from the blank were 0.37 V off, where predicting no shift gives 0.29, though the three came out in the measured order. From the stack with no layer, which wasn't the check's zero, they were 0.20 V off. The measured values were interpolated or scaled from other doses, and the other elements and quantities are unchecked at this one. Measured with La alone, in other stacks: −55 mV for each 10¹⁴/cm² (Suarez-Segovia et al., IEEE Electron Device Letters), and −0.35 V from a cap of unknown dose (Sato et al., VLSI Symposium 2008). No measured shift was compared for Nb.", "limits": "There is no silicon channel, gate metal or fixed charge, and the layer was put at the interface by hand. The potentials have no explicit long-range electrostatics. PET-MAD's energies favour large dipoles more than r²SCAN's do, so it probably exaggerates differences between layers. The slab's free faces can set its gap. The melt's height is fixed by an assumed volume for each oxide, which the added thickness mostly repeats.", "note": "This is one small glass. Its step scatters from glass to glass by 0.6 to 1.2 V, depending on the layer, so only the mean of many is a prediction. A state's shares are as the DFT code divides it among the atoms, and another division would give other shares.", "zero_of_the_shifts": "The blank only adds HfO₂ to HfO₂, which should shift nothing, yet its vacuum step lies 0.41 ± 0.05 V from that of the stack with no layer, for an unknown cause. So the zero of these shifts is unsure by about that much, and those from the blank were mostly more negative than the measured ones.", "threshold_shift_of_all_cells_V": {"mean": -0.447, "standard_error": 0.075, "cells": 128, "mean_from_the_stack_with_no_layer": -0.037}, "r2SCAN": {"vacuum_step_hafnia_less_silica_eV": -1.442, "slab_gap_eV": 3.531, "highest_filled_state_shares": {"O": 0.95, "Si": 0.0, "Hf": 0.03, "La": 0.01, "Nb": 0.01}, "lowest_empty_state_shares": {"O": 0.34, "Si": 0.01, "Hf": 0.06, "La": 0.03, "Nb": 0.57}, "threshold_shift_V": -0.549, "largest_force_left_eV_per_angstrom": 0.106, "dopants": {"La": {"effective_coordination_number": 6.64, "oxygen_bond_angstrom": 2.497, "share_of_its_oxygens_on_Si": 0.3, "share_of_its_oxygens_on_Hf": 0.48}, "Nb": {"effective_coordination_number": 4.79, "oxygen_bond_angstrom": 1.94, "share_of_its_oxygens_on_Si": 0.24, "share_of_its_oxygens_on_Hf": 0.45}}, "Si_O_Si_bridges": 40, "oxygens_on_one_Si": 16, "O_O_bonds": 0}, "structure_from_the_learned_potentials": {"cell_angstrom": [10.5, 10.5, 32.0], "elements": "O O Si O Si Si Si O O O O Si O O O O O O O Si O Si O Si O Si Si O O Si O Si O O O O O Si O O Si O Si Si O O Si O O O O Si Si O O O Si O Si O O O O O O O O Si O Si Si O Hf O O Hf O Hf O O Hf O Hf O O O O O Hf Hf O O Hf O O O O Hf O O Hf O O O O O O O Hf Hf O O O O Hf O Hf O Hf Hf O O Hf Hf Hf O O Hf O O Hf O Hf O O O O Hf O Hf O O O O O La O Nb La O O O O O O O O La O O La O La O O O Nb O La Nb Nb O Nb O O Nb O O O O", "tags": "011100011011011010010101011011011011110001000101111110110001100010011101221111111222212112211211212112111122122121222221122211212222211122112121111111111111111111111111111111111111", "positions_angstrom": [[1.367, 3.552, 9.285], [0.21, 6.682, 13.449], [6.908, 4.831, 9.839], [2.097, 10.32, 15.593], [2.68, 0.043, 7.49], [1.785, 3.06, 7.789], [7.221, 2.867, 6.174], [5.357, 8.235, 19.219], [9.029, 9.964, 11.26], [1.906, 1.447, 7.722], [7.128, 8.185, 11.326], [6.934, 6.751, 12.015], [5.672, 4.278, 8.877], [6.783, 5.572, 15.679], [8.386, 6.082, 12.363], [3.459, 10.0, 8.836], [0.238, 1.831, 14.812], [0.466, 3.497, 6.864], [2.461, 7.602, 8.816], [3.252, 2.119, 12.354], [6.526, 1.433, 5.773], [2.714, 9.65, 11.957], [8.234, 2.994, 7.526], [7.469, 9.676, 10.832], [9.153, 5.465, 6.796], [8.632, 3.046, 11.908], [6.74, 7.396, 19.164], [6.089, 9.77, 7.007], [6.324, 0.156, 11.386], [6.15, 1.222, 12.596], [8.081, 5.749, 9.115], [10.384, 9.084, 11.041], [2.269, 3.228, 11.654], [5.876, 3.805, 6.387], [4.53, 8.865, 15.563], [10.021, 7.521, 11.081], [6.184, 5.787, 10.95], [0.89, 3.604, 10.856], [10.291, 7.312, 8.109], [7.688, 7.738, 7.584], [4.943, 3.433, 7.698], [10.345, 9.024, 14.791], [8.811, 6.591, 7.917], [9.366, 3.856, 6.644], [3.839, 0.305, 6.342], [3.546, 8.633, 10.975], [5.399, 0.698, 6.739], [0.207, 6.643, 16.07], [10.08, 2.651, 11.212], [7.666, 1.897, 12.581], [3.326, 9.4, 13.407], [9.983, 6.264, 12.072], [5.729, 1.72, 19.238], [5.242, 8.067, 8.797], [7.721, 3.721, 10.734], [2.894, 8.003, 17.557], [3.756, 8.474, 9.368], [8.5, 3.417, 5.254], [6.584, 8.789, 8.174], [4.895, 2.24, 12.24], [1.102, 9.389, 12.065], [1.533, 9.385, 7.194], [3.312, 3.668, 7.487], [7.314, 9.8, 9.223], [8.714, 0.793, 15.76], [0.505, 9.265, 9.586], [5.182, 1.82, 7.929], [3.044, 9.134, 14.968], [6.357, 6.038, 18.336], [0.522, 7.544, 14.767], [1.046, 8.33, 8.372], [2.892, 0.716, 11.617], [8.38, 9.598, 25.211], [4.882, 0.534, 26.738], [2.731, 4.254, 20.965], [1.408, 0.215, 21.465], [8.389, 9.3, 23.046], [1.151, 5.641, 20.316], [6.974, 6.911, 20.737], [2.901, 7.085, 20.392], [10.299, 2.86, 22.621], [10.128, 5.466, 24.93], [1.376, 4.347, 25.215], [3.13, 0.21, 24.927], [3.129, 5.458, 24.92], [0.893, 1.674, 17.215], [10.13, 0.216, 24.919], [8.364, 6.731, 22.761], [2.288, 6.227, 16.919], [6.63, 6.934, 26.312], [1.378, 0.532, 26.74], [1.399, 4.036, 23.185], [4.849, 0.232, 21.558], [1.376, 2.974, 26.689], [6.637, 9.588, 21.251], [6.409, 1.617, 20.776], [4.875, 2.976, 26.693], [10.124, 7.909, 22.617], [3.128, 2.932, 24.733], [0.741, 6.875, 18.623], [6.554, 2.935, 22.613], [8.377, 5.786, 26.746], [8.409, 1.602, 22.429], [1.375, 1.544, 23.001], [4.838, 4.097, 22.99], [1.328, 9.298, 23.028], [10.129, 8.189, 24.732], [6.629, 8.187, 24.728], [6.596, 7.975, 22.613], [10.13, 6.936, 26.317], [4.88, 5.785, 26.734], [0.168, 1.755, 20.788], [10.13, 2.94, 24.732], [8.63, 0.401, 19.57], [3.13, 6.931, 26.308], [3.13, 8.184, 24.724], [10.131, 1.682, 26.313], [6.631, 0.215, 24.921], [6.63, 1.68, 26.317], [3.056, 2.946, 22.63], [7.008, 8.181, 16.038], [8.381, 0.533, 26.739], [1.379, 9.598, 25.21], [3.13, 1.681, 26.317], [10.262, 8.566, 19.18], [1.357, 6.773, 22.46], [8.379, 8.228, 26.685], [3.056, 7.851, 22.585], [4.879, 8.226, 26.682], [8.382, 2.974, 26.687], [4.879, 4.343, 25.214], [6.63, 5.462, 24.923], [8.38, 4.35, 25.217], [4.842, 6.903, 22.412], [8.607, 4.93, 19.364], [8.382, 4.043, 23.052], [1.382, 8.226, 26.683], [4.881, 9.597, 25.211], [4.921, 1.631, 22.909], [3.384, 8.726, 19.248], [1.382, 5.785, 26.741], [4.692, 0.422, 19.315], [6.624, 2.936, 24.736], [10.182, 4.497, 21.376], [1.802, 4.312, 15.839], [6.374, 0.09, 16.09], [4.2, 6.091, 15.91], [1.99, 2.531, 15.597], [8.638, 6.067, 17.114], [1.49, 9.681, 19.515], [6.795, 4.32, 21.157], [6.87, 2.696, 15.309], [4.967, 9.354, 23.123], [10.183, 9.63, 17.453], [5.959, 0.466, 13.986], [2.151, 7.722, 14.985], [3.542, 2.376, 16.707], [2.528, 2.669, 18.964], [0.309, 5.069, 11.339], [9.94, 6.96, 20.739], [9.465, 2.614, 18.726], [9.016, 3.719, 13.378], [5.28, 4.117, 16.88], [2.9, 2.235, 13.937], [3.068, 1.488, 21.106], [6.031, 6.965, 13.355], [8.654, 2.694, 15.012], [3.244, 5.084, 18.241], [4.742, 5.405, 20.43], [5.746, 7.09, 15.239], [8.289, 0.092, 21.312], [4.916, 3.141, 19.215], [0.089, 0.098, 15.933], [0.75, 4.118, 19.014], [8.203, 7.978, 18.699], [8.431, 5.35, 21.228], [6.709, 1.775, 17.973], [10.016, 9.483, 21.167], [3.247, 9.462, 21.307], [9.109, 3.704, 16.5]]}, "structure_after_r2SCAN": {"cell_angstrom": [10.5, 10.5, 32.0], "elements": "O O Si O Si Si Si O O O O Si O O O O O O O Si O Si O Si O Si Si O O Si O Si O O O O O Si O O Si O Si Si O O Si O O O O Si Si O O O Si O Si O O O O O O O O Si O Si Si O Hf O O Hf O Hf O O Hf O Hf O O O O O Hf Hf O O Hf O O O O Hf O O Hf O O O O O O O Hf Hf O O O O Hf O Hf O Hf Hf O O Hf Hf Hf O O Hf O O Hf O Hf O O O O Hf O Hf O O O O O La O Nb La O O O O O O O O La O O La O La O O O Nb O La Nb Nb O Nb O O Nb O O O O", "tags": "011100011011011010010101011011011011110001000101111110110001100010011101221111111222212112211211212112111122122121222221122211212222211122112121111111111111111111111111111111111111", "positions_angstrom": [[1.367, 3.552, 9.285], [0.325, 6.515, 13.431], [6.943, 4.78, 9.826], [2.27, 10.117, 15.622], [2.68, 0.043, 7.49], [1.785, 3.06, 7.789], [7.221, 2.867, 6.174], [5.573, 7.991, 19.142], [9.053, 9.888, 11.281], [1.906, 1.447, 7.722], [7.225, 8.054, 11.211], [7.021, 6.668, 11.987], [5.672, 4.278, 8.877], [6.988, 5.413, 15.589], [8.466, 6.001, 12.359], [3.459, 10.0, 8.836], [0.429, 1.626, 14.76], [0.466, 3.497, 6.864], [2.461, 7.602, 8.816], [3.326, 2.054, 12.285], [6.526, 1.433, 5.773], [2.76, 9.617, 11.949], [8.234, 2.994, 7.526], [7.504, 9.587, 10.821], [9.153, 5.465, 6.796], [8.69, 2.938, 11.835], [6.949, 7.143, 19.089], [6.089, 9.77, 7.007], [6.322, -0.02, 11.432], [6.184, 1.145, 12.55], [8.081, 5.749, 9.115], [10.429, 9.04, 11.055], [2.318, 3.166, 11.633], [5.876, 3.805, 6.387], [4.704, 8.7, 15.475], [10.12, 7.465, 11.101], [6.231, 5.674, 10.987], [0.929, 3.527, 10.85], [10.291, 7.312, 8.109], [7.688, 7.738, 7.584], [4.943, 3.433, 7.698], [10.537, 8.838, 14.76], [8.811, 6.591, 7.917], [9.366, 3.856, 6.644], [3.839, 0.305, 6.342], [3.565, 8.59, 10.968], [5.399, 0.698, 6.739], [0.44, 6.465, 16.033], [10.141, 2.538, 11.148], [7.698, 1.798, 12.451], [3.416, 9.397, 13.38], [10.058, 6.183, 12.058], [5.947, 1.462, 19.169], [5.242, 8.067, 8.797], [7.805, 3.664, 10.667], [3.11, 7.794, 17.47], [3.756, 8.474, 9.368], [8.5, 3.417, 5.254], [6.584, 8.789, 8.174], [4.962, 2.182, 12.139], [1.148, 9.363, 12.069], [1.533, 9.385, 7.194], [3.312, 3.668, 7.487], [7.314, 9.8, 9.223], [8.896, 0.606, 15.689], [0.505, 9.265, 9.586], [5.182, 1.82, 7.929], [3.211, 8.975, 14.913], [6.562, 5.795, 18.245], [0.727, 7.366, 14.725], [1.046, 8.33, 8.372], [2.941, 0.665, 11.547], [8.602, 9.263, 25.122], [5.104, 0.198, 26.649], [2.944, 3.969, 20.892], [1.629, -0.076, 21.4], [8.608, 8.99, 22.957], [1.372, 5.379, 20.238], [7.179, 6.623, 20.65], [3.131, 6.82, 20.32], [10.522, 2.567, 22.522], [10.349, 5.131, 24.84], [1.597, 4.012, 25.126], [3.352, -0.125, 24.837], [3.35, 5.122, 24.831], [1.057, 1.48, 17.173], [10.352, -0.12, 24.829], [8.578, 6.422, 22.682], [2.504, 6.006, 16.875], [6.852, 6.598, 26.222], [1.6, 0.197, 26.65], [1.618, 3.729, 23.092], [5.069, -0.063, 21.481], [1.597, 2.639, 26.6], [6.856, 9.286, 21.164], [6.625, 1.332, 20.701], [5.096, 2.64, 26.604], [10.342, 7.601, 22.529], [3.349, 2.596, 24.644], [0.978, 6.639, 18.565], [6.779, 2.63, 22.522], [8.599, 5.45, 26.656], [8.631, 1.301, 22.346], [1.583, 1.229, 22.934], [5.059, 3.783, 22.893], [1.549, 8.978, 22.946], [10.35, 7.854, 24.643], [6.85, 7.852, 24.639], [6.806, 7.666, 22.525], [10.351, 6.601, 26.228], [5.101, 5.449, 26.645], [0.413, 1.499, 20.708], [10.352, 2.604, 24.642], [8.866, 0.116, 19.511], [3.352, 6.595, 26.219], [3.351, 7.848, 24.635], [10.352, 1.347, 26.224], [6.852, -0.121, 24.832], [6.852, 1.345, 26.227], [3.28, 2.652, 22.541], [7.174, 8.038, 16.016], [8.602, 0.197, 26.65], [1.601, 9.262, 25.121], [3.351, 1.345, 26.228], [10.485, 8.327, 19.107], [1.571, 6.47, 22.352], [8.6, 7.892, 26.595], [3.275, 7.549, 22.485], [5.1, 7.89, 26.593], [8.603, 2.639, 26.598], [5.1, 4.007, 25.125], [6.852, 5.127, 24.834], [8.601, 4.014, 25.127], [5.059, 6.597, 22.336], [8.821, 4.67, 19.273], [8.604, 3.739, 22.958], [1.603, 7.891, 26.594], [5.102, 9.261, 25.121], [5.163, 1.31, 22.844], [3.592, 8.469, 19.174], [1.603, 5.45, 26.651], [4.906, 0.172, 19.218], [6.846, 2.6, 24.646], [10.391, 4.216, 21.291], [1.997, 4.132, 15.781], [6.554, -0.069, 16.011], [4.397, 5.898, 15.87], [2.168, 2.356, 15.556], [8.856, 5.835, 17.039], [1.71, 9.43, 19.443], [7.02, 4.016, 21.069], [7.091, 2.546, 15.298], [5.189, 9.04, 23.032], [10.375, 9.412, 17.407], [5.978, 0.47, 13.973], [2.357, 7.546, 14.858], [3.726, 2.173, 16.644], [2.746, 2.406, 18.91], [0.335, 4.978, 11.313], [10.136, 6.679, 20.657], [9.679, 2.365, 18.649], [9.126, 3.547, 13.319], [5.486, 3.925, 16.804], [3.029, 2.111, 13.878], [3.298, 1.196, 21.04], [6.153, 6.926, 13.336], [8.866, 2.512, 14.959], [3.452, 4.85, 18.186], [4.961, 5.116, 20.35], [5.93, 6.934, 15.22], [8.503, -0.212, 21.241], [5.142, 2.885, 19.142], [0.277, -0.097, 15.894], [0.968, 3.871, 18.943], [8.416, 7.719, 18.64], [8.648, 5.059, 21.148], [6.952, 1.518, 17.925], [10.243, 9.195, 21.099], [3.46, 9.183, 21.239], [9.355, 3.518, 16.432]]}, "run_times": ["melt and quench of 2 cells with the learned potential PET-MAD, 64 runs (180 atoms): 2,250 to 5,180 s each on 4 vCPUs (AMD EPYC, Intel Xeon).", "r²SCAN relaxation, 128 runs (180 atoms): 137 to 967 s each on 16 vCPUs (AMD EPYC, Intel Xeon).", "HSE06 single point, 4 runs (180 atoms): 591 to 1,078 s each on 16 vCPUs (AMD EPYC, Intel Xeon)."]}